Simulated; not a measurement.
{"material": "amorphous Si₇₆B₂₄ oxynitride with 40% N", "nominal_atomic_percent": {"B": 9.35, "N": 24.42, "O": 36.62, "Si": 29.61}, "how_its_cells_were_made": "The learned potential PET-MAD-S 1.6 cooled 6 melts of about 100 atoms (starting temperature 4000 to 4500 K) at 110 to 120 K/ps, with its pressure corrected to DFT's, to 45% of their starting temperature, and then to 300 K in a few ps. VASP, in r²SCAN+rVV10 without spin, then relaxed each glass's atoms and volume at 0 K. Springs kept the hot anions from pairing. So fast a quench leaves more disorder than a real glass has, and the composition may really crystallise or unmix.", "caution": "Some of these results are doubtful; see the notes after them.", "cell": "Number 5 of 6. One cell's values scatter about the glass's.", "atoms_in_the_cell": {"B": 10, "N": 26, "O": 38, "Si": 31}, "structure": {"method": "A learned potential's quench, last relaxed in r²SCAN+rVV10 by our DFT code.", "cubic_cell_side_angstrom": 11.187, "positions_angstrom": {"B": [[0.85, 3.41, 4.6], [5.32, 2.8, 2.83], [7.81, 9.73, 1.26], [0.98, 9.03, 3.23], [8.27, 6.67, 4.52], [8.48, 2.34, 1.0], [2.01, 4.43, 8.19], [2.66, 10.6, 2.1], [0.07, 8.63, 10.51], [4.48, 1.15, 2.31]], "N": [[9.13, 7.46, 3.6], [7.45, 1.44, 0.43], [8.19, 5.38, 3.82], [1.26, 3.15, 1.31], [7.7, 7.07, 5.79], [7.02, 10.38, 2.21], [1.53, 4.39, 3.74], [7.58, 5.04, 10.17], [0.58, 8.19, 4.32], [8.23, 9.23, 0.14], [2.29, 9.26, 2.62], [8.56, 1.93, 2.38], [5.8, 1.44, 2.85], [1.57, 0.23, 1.72], [10.87, 9.66, 2.79], [2.35, 6.48, 5.55], [3.13, 4.57, 7.29], [3.67, 1.77, 6.35], [6.46, 5.39, 8.11], [9.38, 9.48, 5.47], [1.84, 3.0, 8.41], [6.7, 10.76, 9.44], [10.86, 2.98, 3.77], [3.98, 2.54, 2.24], [4.07, 11.0, 2.01], [0.03, 7.64, 9.6]], "O": [[7.14, 0.94, 7.17], [2.85, 6.67, 2.99], [3.31, 3.09, 10.78], [0.48, 10.95, 5.76], [3.55, 4.97, 1.24], [8.61, 6.06, 1.13], [10.43, 5.28, 10.5], [10.61, 0.83, 0.87], [1.93, 5.99, 10.75], [6.6, 7.82, 9.65], [7.04, 9.47, 6.97], [1.49, 1.31, 10.45], [3.86, 1.26, 9.11], [3.47, 7.6, 0.73], [9.06, 8.2, 7.9], [0.07, 7.34, 6.81], [6.06, 3.86, 3.21], [1.06, 5.39, 8.49], [5.5, 9.43, 0.26], [4.86, 10.71, 7.37], [4.98, 6.68, 6.44], [8.36, 3.32, 7.74], [8.19, 2.85, 4.76], [9.13, 3.43, 0.49], [4.8, 6.0, 10.3], [6.53, 2.59, 9.37], [6.52, 4.62, 5.68], [0.06, 9.73, 8.01], [0.18, 9.55, 0.17], [8.73, 1.27, 9.26], [10.66, 5.3, 2.27], [3.98, 4.9, 4.76], [9.6, 0.64, 4.33], [4.89, 8.53, 2.68], [2.27, 11.13, 7.82], [9.69, 0.97, 6.87], [1.24, 3.03, 5.81], [2.07, 8.97, 6.46]], "Si": [[1.26, 10.26, 7.0], [1.3, 7.71, 5.78], [0.95, 1.54, 0.75], [3.02, 3.44, 1.14], [8.51, 1.68, 7.69], [2.63, 2.15, 9.63], [6.77, 9.29, 10.39], [10.67, 8.22, 8.02], [9.23, 6.02, 2.62], [6.42, 10.76, 7.72], [8.27, 8.57, 6.49], [0.57, 5.96, 9.89], [0.06, 10.63, 1.49], [9.37, 2.17, 3.84], [10.13, 8.72, 4.08], [7.19, 0.93, 2.08], [3.71, 5.7, 6.2], [3.49, 6.12, 0.09], [0.39, 3.99, 2.56], [3.39, 7.99, 2.31], [10.05, 11.11, 5.68], [5.36, 9.83, 1.82], [7.22, 4.1, 4.34], [2.61, 2.93, 6.78], [6.47, 5.99, 6.52], [2.63, 5.57, 4.13], [8.94, 4.97, 11.15], [7.25, 1.19, 9.96], [3.73, 0.67, 7.56], [7.24, 3.97, 8.79], [6.32, 6.2, 9.65]]}}, "density": {"method": "The volume that VASP's r²SCAN+rVV10 gave after the learned potential's quench.", "known_error": "It was 4% from the measured density (root mean square) in 45 oxide glasses and dense films.", "g_per_cm3": 2.31}, "thermal_conductivity": {"method": "Calculated by the harmonic theory of Allen and Feldman, in r²SCAN+rVV10 without spin, by our plane-wave PAW DFT code. That relaxed the cell's atoms again at its volume, to 0.003 eV/Å, and found its force constants by perturbation theory, at 500 eV and Γ. They were interpolated to 4×4×4 wavevectors, with the long-ranged forces of the Born charges. A mode's diffusivity sums its couplings to the others by the heat flux, and we gave that sum's delta function a Gaussian's standard deviation of 1.7 meV, which is four spacings of the lower half of the modes. The modes have Bose–Einstein statistics, and the structure is frozen at every temperature. Anharmonicity, the long free paths of sound waves, any electrons' heat and a film's interfaces are left out.", "known_error": "It usually reads low, and it failed its check on films. For about 55 bulk oxide glasses at room temperature, it gave a median 0.8 of the measured value, and 0.65 to 1.1 for eight in ten. About a quarter of those were measured as diffusivities, which we multiplied by our own heat capacities. For 19 oxide and nitride films the median was 0.8 too, but that range was 0.5 to 1.6, and it predicted the changes between one laboratory's films no better than assuming none. In–Zn and In–Ga–Zn oxides read 0.45 to 0.75, and no oxide of Hf or Zr could be checked. Other temperatures are nearly unchecked, and the cold values can be much lower still, as Si₃N₄'s was at 100 K.", "at_300_k_w_per_m_k": 0.947, "along_x_y_and_z_at_300_k_w_per_m_k": [0.892, 1.06, 0.892], "by_temperature_w_per_m_k": {"100 K": 0.416, "150 K": 0.609, "200 K": 0.754, "250 K": 0.863, "300 K": 0.947, "400 K": 1.06, "500 K": 1.14, "600 K": 1.18}}, "dielectric_response": {"method": "Perturbation theory in r²SCAN+rVV10 by our DFT code, on a shifted 2×2×2 mesh, with the ions' part from the harmonic modes at Γ. One soft mode can dominate that part in a cell.", "known_error": "These weren't themselves checked against measurements. In 356 oxide cells both constants were a median 2% above those of a method in VASP, whose static constant erred by about 25% against measured oxides. That one was 1.6 to 1.8 times too high for five of nine films with much La or Zr, and only 0.4 to 0.6 of the four highest measured constants, those of Nb₂O₅, SrTa₂O₆, LaLuO₃ and a bismuth borate.", "electronic_dielectric_constant": 2.66, "static_dielectric_constant": 4.62, "mean_born_charges_e": {"B": 1.85, "N": -2.0, "O": -1.73, "Si": 3.2}}, "notes_on_the_results": {"caution": ["In this cell, as last relaxed in r²SCAN+rVV10 by our DFT code, boron has only two neighbours within 2 Å at 2 of 10 sites. The learned potential's fast quench often leaves such atoms, which a real glass needn't have. In r²SCAN+rVV10, cells with them typically have a harmonic mode at 1,800 to 2,100 cm⁻¹, which cells without them lack."]}, "run_times": ["r²SCAN+rVV10 relaxation, perturbation theory with a field and Allen–Feldman sums in our DFT code (105 atoms): 399 s on 16 vCPUs (AMD EPYC)."]}